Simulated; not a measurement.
{"formula": "BaSr2FeO5", "space_group": "Immm", "property": "magnetic moments under pressure", "method": {"name": "r²SCAN+U (U = 2.5 eV on Fe), from cells of slightly less and more volume with the shape and atoms relaxed, at 0 K", "program": "dft", "known_error": "In our tests of r²SCAN on three strongly magnetic metals, the net moment's fall with pressure was within 12% of the measured one in two of them, but three times too small in YFe₂, and in 29 crystals whose d ln m/d ln V was 1 or more, another meta-GGA found no magnetic order in half, and typically differed by a factor of two in the rest."}, "notes": ["The remaining notes are on the crystal's structure and ground state.", "r²SCAN+U can choose the wrong magnetic order, or give one to a crystal that really has none."], "caution": "The crystal's structure or ground state is in some doubt; see the notes after the results.", "structure": {"cell": {"a": 3.848, "b": 5.944, "c": 11.715}, "sites": [["Ba", "2a", 0, 0, 0], ["Sr", "4j", 0.5, 0, 0.2891], ["Fe", "2c", 0.5, 0.5, 0], ["O", "2d", 0.5, 0, 0.5], ["O", "8l", 0, 0.2322, 0.3758]], "relaxed_in": "r²SCAN+U (U = 2.5 eV on Fe)", "starting_structure": "a calculated one from the Alexandria database"}, "values": {"log_moment_slope_with_log_volume": 0.25, "hydrostatic_bulk_modulus_GPa": 108}, "ground_state": {"method": "r²SCAN+U", "program": "dft", "energy_above_hull_meV_per_atom": 39, "magnetic_order": "ferromagnetic"}, "notes_on_the_results": {"notes": ["With 2% less and more volume (steps of 0.02 in ln V), and the shape and atoms relaxed, in the same magnetic order, the pressure changes by +2.26 and −2.04 GPa, which is a bulk modulus of 108 GPa. Each 1% of volume changes a by 0.34%, b by 0.35% and c by 0.31%.", "The integral of the spin density's size, which is 0.48 μB per atom, changes by −0.50% when squeezed and by +0.50% when stretched, so d ln m/d ln V is 0.25. The net moment doesn't change.", "The remaining notes are on the crystal's structure and ground state.", "The crystal comes out as a metal with its U, which suits insulators: a U favours moments, and an order of charges or orbitals that would open a gap can be missed."]}, "run_times": {"this_property": ["r²SCAN+U relaxation in a fixed cell, 8 runs (9 atoms, 648 k-points, spin-polarised): from 15 s (1 step) to 33 s (4 steps) on 16 vCPUs (AMD EPYC), summing to 3.2 min."]}}